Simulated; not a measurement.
{"formula": "C12H17Cl2NO4", "space_group": "P-1", "property": "relaxed structure and formation energy", "method": {"name": "r²SCAN+rVV10", "program": "dft", "known_error": "On molecular and organic crystals with hydrogen in our tests, none with a Hubbard U, it put 14 formation energies 0.1 eV per atom below their measured enthalpies, and made volumes 5% too small, on average. Its competing phases and elements may have used any of our builds. Put on one zero, their energies agreed within 0.13 meV per atom in nine of ten, but about one magnetic run in fifty ended in another state."}, "notes": ["The hull is built from a list of measured and predicted phases of these elements, in the same method. Most of those were relaxed by a learned potential and then loosely by DFT, which in a few left the potential's cell as it was.", "The formation energy leaves out zero-point energy, which matters with so much hydrogen, and in our tests those of compounds rich in N–H bonds lay 0.06 to 0.19 eV per atom below their measured enthalpies.", "The cohesive energy is relative to free atoms, and not to free molecules.", "An organic compound can lie far above the hull and still keep, since its bonds change only over high barriers.", "The groups are judged by their atoms' distances, and leave out bonds to metals.", "A label such as C1 counts that element's sites, in the structure's order.", "The formation energy is relative to graphite, H₂ molecules, O₂ molecules, N₂ molecules and Cl₂ molecules.", "Our list of phases has no other structure of this formula, so none was compared."], "caution": "Some of these results are doubtful; see the notes after them.", "values": {"formation_energy_eV_per_atom": -0.323, "energy_above_hull_meV_per_atom": 237, "cohesive_energy_eV_per_atom": 4.52, "band_gap_eV": 1.37, "gap_is_direct": false, "least_direct_gap_eV": 1.4, "density_g_per_cm3": 1.52, "volume_Å3_per_atom": 9.43, "magnetic_order": "none", "covalent_groups_of_non_metals_per_formula_unit": {"C6HCl2O4": 1, "C6H16N": 1}, "dimensions_of_bonding": 0, "is_polar": false, "nearest_neighbours_Å": {"H–O": 0.99, "H–N": 1.04, "C–H": 1.09, "C–O": 1.22, "C–C": 1.36, "C–Cl": 1.72}, "neighbours": {"C1, C2, C5 and C7": "1 O at 1.22 to 1.31 Å and 2 C at 1.36 to 1.55 Å", "C3, C8 and C12": "2 H at 1.09 Å (107 to 108° apart), 1 N at 1.50 Å and 1 C at 1.51 Å (N–C–C 112 to 114°)", "C4 and C9": "2 C at 1.36 to 1.44 Å (120 to 123° apart) and 1 Cl at 1.72 to 1.74 Å", "C6, C10 and C11": "3 H at 1.09 Å and 1 C at 1.51 Å", "H1, H2, H3, H6, H7, H8, H9, H10, H11, H12, H13, H14, H15, H16 and H17": "1 C at 1.09 Å", "H4": "1 N at 1.04 Å, facing 1 O at 1.86 Å (N–H···O 159°)", "H5": "1 O at 0.99 Å, facing 1 O at 1.82 Å (O–H···O 141°)", "O1, O2 and O4": "1 C at 1.22 to 1.25 Å", "O3": "1 H at 0.99 Å and 1 C at 1.31 Å", "N": "1 H at 1.04 Å and 3 C at 1.50 Å", "Cl1 and Cl2": "1 C at 1.72 to 1.74 Å"}, "lowest_mixture_of_other_formulas": [{"formula": "(H3O)Cl·3H2O", "space_group": "P2_1", "share_of_atoms": 0.389, "formation_energy_eV_per_atom": -1.045, "structure_is_by_analogy": true}, {"formula": "C", "share_of_atoms": 0.306}, {"formula": "NH4Cl", "space_group": "P-43m", "share_of_atoms": 0.167, "formation_energy_eV_per_atom": -0.706, "structure_is_from": "the Materials Project"}, {"formula": "CH4", "space_group": "I-43m", "share_of_atoms": 0.139, "formation_energy_eV_per_atom": -0.258, "structure_is_from": "the Materials Project"}], "energy_above_that_mixture_meV_per_atom": 237}, "structure": {"cell": {"a": 7.501, "b": 9.387, "c": 10.991, "alpha": 101.77, "beta": 107.04, "gamma": 105.47}, "sites": [["C", "2i", 0.0055, 0.4173, 0.2965], ["C", "2i", 0.0342, 0.8038, 0.6127], ["C", "2i", 0.0517, 0.7787, 0.0865], ["C", "2i", 0.0933, 0.7373, 0.7141], ["C", "2i", 0.143, 0.297, 0.5121], ["C", "2i", 0.1462, 0.2249, 0.9035], ["C", "2i", 0.1839, 0.5183, 0.4278], ["C", "2i", 0.24, 0.9179, 0.3309], ["C", "2i", 0.242, 0.4486, 0.5309], ["C", "2i", 0.3211, 0.0731, 0.3108], ["C", "2i", 0.3484, 0.6137, 0.1027], ["C", "2i", 0.385, 0.7664, 0.2013], ["H", "2i", 0.0342, 0.6756, 0.0107], ["H", "2i", 0.1226, 0.8794, 0.0605], ["H", "2i", 0.1018, 0.9047, 0.3482], ["H", "2i", 0.1298, 0.6821, 0.2374], ["H", "2i", 0.12, 0.1172, 0.5701], ["H", "2i", 0.1379, 0.1173, 0.8376], ["H", "2i", 0.2038, 0.3206, 0.8673], ["H", "2i", 0.2108, 0.0954, 0.2341], ["H", "2i", 0.253, 0.2441, 0.0026], ["H", "2i", 0.2579, 0.5175, 0.1245], ["H", "2i", 0.2771, 0.6077, -0.0008], ["H", "2i", 0.3437, 0.9037, 0.4164], ["H", "2i", 0.3665, 0.1645, 0.4043], ["H", "2i", 0.4552, 0.8656, 0.1733], ["H", "2i", 0.4539, 0.0861, 0.2861], ["H", "2i", 0.4798, 0.776, 0.301], ["H", "2i", 0.4911, 0.5989, 0.115], ["O", "2i", 0.0355, 0.5177, 0.7904], ["O", "2i", 0.1125, 0.9404, 0.6158], ["O", "2i", 0.1988, 0.2293, 0.6026], ["O", "2i", 0.2686, 0.6528, 0.437], ["N", "2i", 0.1963, 0.7807, 0.2146], ["Cl", "2i", 0.2956, 0.8525, 0.8589], ["Cl", "2i", 0.4442, 0.558, 0.6746]], "relaxed_in": "r²SCAN+rVV10", "before_relaxation": {"source": "a measured one from the Crystallography Open Database", "space_group": "P-1", "cell": {"a": 7.64, "b": 9.535, "c": 11.298, "alpha": 99.96, "beta": 108.73, "gamma": 106.54}, "sites": [["C", "2i", 0.0062, 0.4163, 0.2949], ["C", "2i", 0.031, 0.8025, 0.6128], ["C", "2i", 0.0441, 0.7792, 0.0819], ["C", "2i", 0.091, 0.7364, 0.7138], ["C", "2i", 0.1449, 0.2977, 0.5107], ["C", "2i", 0.1553, 0.2307, 0.9146], ["C", "2i", 0.1825, 0.5165, 0.4243], ["C", "2i", 0.2282, 0.9142, 0.3221], ["C", "2i", 0.2414, 0.4469, 0.5283], ["C", "2i", 0.3172, 0.0694, 0.306], ["C", "2i", 0.3468, 0.626, 0.1111], ["C", "2i", 0.3775, 0.7746, 0.2018], ["H", "2i", 0.0253, 0.6902, 0.0128], ["H", "2i", 0.1005, 0.8729, 0.0594], ["H", "2i", 0.1021, 0.9063, 0.3324], ["H", "2i", 0.135, 0.7026, 0.2287], ["H", "2i", 0.136, 0.145, 0.5717], ["H", "2i", 0.1413, 0.1348, 0.8574], ["H", "2i", 0.2037, 0.3156, 0.8811], ["H", "2i", 0.2213, 0.0831, 0.2314], ["H", "2i", 0.2501, 0.248, 0.0031], ["H", "2i", 0.2656, 0.5406, 0.1307], ["H", "2i", 0.2791, 0.6235, 0.0205], ["H", "2i", 0.3198, 0.9062, 0.4033], ["H", "2i", 0.3498, 0.1493, 0.3855], ["H", "2i", 0.4368, 0.8601, 0.1711], ["H", "2i", 0.4381, 0.0762, 0.2906], ["H", "2i", 0.4725, 0.7875, 0.2902], ["H", "2i", 0.4758, 0.6173, 0.1232], ["O", "2i", 0.0352, 0.5189, 0.7919], ["O", "2i", 0.1083, 0.9382, 0.615], ["O", "2i", 0.2011, 0.2298, 0.6022], ["O", "2i", 0.267, 0.6498, 0.4334], ["N", "2i", 0.1877, 0.7821, 0.21], ["Cl", "2i", 0.2926, 0.8511, 0.8561], ["Cl", "2i", 0.4406, 0.558, 0.6702]]}}, "measured": ["Measured at 180 K: a = 7.640 Å, b = 9.535 Å, c = 11.298 Å, α = 99.96°, β = 108.73° and γ = 106.54° (Gotoh et al., Acta Crystallographica E, 2010; COD 2228379). The relaxed volume is 5.0% smaller. In the measured cell, the relaxed fractional coordinates put every atom but H within 0.15 Å of its measured place, and every H within 0.26 Å. A measured place of H is often rough, above all where it was found with X-rays, which hardly see H and put it too near the atom that it is bonded to."], "notes_on_the_results": {"notes": ["DFT reaches this structure both by itself and after a learned potential has taken the relaxation's first steps. No distortion of lower symmetry was looked for, except any that an order of spins or orbitals brings, so the crystal may be unstable against one.", "Its volume ends 5% smaller than in the measured structure from which it began. The calculation leaves out thermal and zero-point expansion.", "The strongest bonds, judged by their lengths, form separate C₆H₁₆N and C₆HO₄Cl₂ groups, and the shortest contact between those is H–O at 1.82 Å. That joins two of one kind of part, and not parts of different kinds. Between atoms other than H it is O–O at 2.66 Å.", "No moments survive from a start with parallel spins.", "The band gap is indirect, from the zone-boundary point k = (0, 0.5, −0.5) to the zone-boundary point k = (−0.5, 0.5, 0.5). The least direct gap lies at a point near k = (0.26, −0.49, 0.21). Here k is in the reciprocal axes of the conventional cell.", "In our tests on crystals of molecules, so narrow a gap in r²SCAN+rVV10 was typically 25 to 40% narrower than HSE06's, which may itself be too narrow."]}, "run_times": {"relaxation_and_ground_state": ["The learned potential PET-MAD, first guess at the structure, which DFT may not use (72 atoms): 55 s on 4 vCPUs (AMD EPYC).", "r²SCAN+rVV10 single point, 2 runs (72 atoms, spin-polarised): 19 s (18 k-points) and 21 s (12 k-points) on 16 vCPUs (Intel Xeon).", "r²SCAN+rVV10 relaxation, 4 runs (72 atoms): from 23 s (12 k-points, 14 steps) to 31 s (18 k-points, 2 steps) on 16 vCPUs, summing to 1.7 min.", "r²SCAN+rVV10 single point with band energies, 2 runs (72 atoms, 18 k-points): 33 s (bands at 83 k-points) and 39 s (bands at 60 k-points) on 16 vCPUs (Intel Xeon).", "Together these used 61 vCPU-minutes."]}}